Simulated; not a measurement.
{"series": "H that leaves one passivated site, to end in a nearby bond (at H116, a dangling bond on Ge, backed by three Ge) in a stack of Al₂O₃ on Ge(001), by the charge", "what_changes": "the charge", "about": "These values are gathered from the members' own records, and the series may have further members that aren't given here. A pair of members is compared in the methods that have both. The methods disagree on it if two put it in opposite orders, each by more than any stated margin, and it's otherwise too close to tell if one is within that margin. Signs are counted likewise. A percentage is null where the mean size is within the margin. Agreement between methods doesn't show that they're right.", "quantities": [{"quantity": "the barrier from the start, in eV", "methods_and_checks": [{"for": ["no added charge"], "about": "Plane-wave PAW DFT, with waves that fade out about a cutoff of 510 eV and end at 561, the one k-point (¼, ¼, ¼) and 0.01 eV of Gaussian smearing. A learned potential proposed each route, and r²SCAN and HSE06 each relaxed its ends and its elastic band, unless a member's note says otherwise. The other hybrids are single points on HSE06's path, and the other functionals on r²SCAN's. Each member has its own lowest route, so the partner atoms can differ, as well as what the series changes. A route has a start and an end. Each is this route's own local minimum, with the reactants or the products side by side, and their lowest form can lie well under it. Against 10 measured activation energies of H₂'s reaction with dangling bonds and of the H's loss, with zero-point terms, HSE06 was 0.35 eV off on average (16% of their size). That missed our marks, but beat predicting no change between like cases. The others' mean misses were: HISS 0.36 eV (17%), r²SCAN 0.39 eV (18%). At the Si and Ge of a channel, its barriers counted from H₂ in the gas were on average 0.33 eV too low (21%), and its energies to free an H atom 0.48 eV too high (18%). Some of the measured barriers count from H₂ dissolved in the oxide, which could move that first error by 0.1 eV (6%) either way. Those are all in Si, SiGe, SiC or SiO₂, and no other material's, passivant's or step's energy was checked. "}, {"for": ["+1"], "about": "Plane-wave PAW DFT, with waves that fade out about a cutoff of 510 eV and end at 561, the one k-point (¼, ¼, ¼) and 0.01 eV of Gaussian smearing. A learned potential proposed each route, and r²SCAN and HSE06 each relaxed its ends and its elastic band, unless a member's note says otherwise. The other hybrids are single points on HSE06's path, and the other functionals on r²SCAN's. Each member has its own lowest route, so the partner atoms can differ, as well as what the series changes. A route has a start and an end. Each is this route's own local minimum, with the reactants or the products side by side, and their lowest form can lie well under it. Against 10 measured activation energies of H₂'s reaction with dangling bonds and of the H's loss, with zero-point terms, HSE06 was 0.35 eV off on average (16% of their size). That missed our marks, but beat predicting no change between like cases. The others' mean misses were: HISS 0.36 eV (17%), r²SCAN 0.39 eV (18%). At the Si and Ge of a channel, its barriers counted from H₂ in the gas were on average 0.33 eV too low (21%), and its energies to free an H atom 0.48 eV too high (18%). Some of the measured barriers count from H₂ dissolved in the oxide, which could move that first error by 0.1 eV (6%) either way. Those are all in Si, SiGe, SiC or SiO₂, and no other material's, passivant's or step's energy was checked. For Al₂O₃ on Ge(001), the HSE06 barrier for holes from Ge into amorphous Al₂O₃, as a mean over its interfaces, is 0.90 eV (28%) under one laboratory's measurement. "}], "members": [{"member": "no added charge", "note": "It breaks Ge1–Ge9 and Ge6–H243. It forms Ge1–H243 and Ge9–H243.", "HSE06": 2.04, "HISS": 2.37, "r²SCAN": 1.94, "RPBE": 1.58}, {"member": "+1", "note": "It breaks Ge1–Ge9 and Ge6–H243. It forms Ge1–H243 and Ge9–H243. The hybrids' values are single points on r²SCAN's path. In HSE06, HISS and r²SCAN throughout the step a carrier stays in the stack's own bands, or on atoms further from the site, so the reacting atoms have another charge than the cell's, and the energies have no correction.", "HSE06": 2.03, "HISS": 2.36, "r²SCAN": 1.92}], "agreement": {"margin": 0.05, "all methods": {"on_each_member's_sign": {"agree": 2, "disagree": 0}, "on_each_pair's_order": {"agree": 0, "disagree": 0, "too_close_to_tell": 1}}, "HISS against HSE06": {"on_each_member's_sign": {"agree": 2, "disagree": 0}, "on_each_pair's_order": {"agree": 0, "disagree": 0, "too_close_to_tell": 1}, "mean_difference": 0.33, "mean_absolute_difference_as_percent_of_the_mean_size": 16.2, "mean_absolute_difference_in_changes_between_members_as_percent_of_their_mean_size": null}, "r²SCAN against HSE06": {"on_each_member's_sign": {"agree": 2, "disagree": 0}, "on_each_pair's_order": {"agree": 0, "disagree": 0, "too_close_to_tell": 1}, "mean_difference": -0.105, "mean_absolute_difference_as_percent_of_the_mean_size": 5.2, "mean_absolute_difference_in_changes_between_members_as_percent_of_their_mean_size": null}}}, {"quantity": "the reverse barrier, in eV", "methods_and_checks": [{"for": ["no added charge"], "about": "Plane-wave PAW DFT, with waves that fade out about a cutoff of 510 eV and end at 561, the one k-point (¼, ¼, ¼) and 0.01 eV of Gaussian smearing. A learned potential proposed each route, and r²SCAN and HSE06 each relaxed its ends and its elastic band, unless a member's note says otherwise. The other hybrids are single points on HSE06's path, and the other functionals on r²SCAN's. Each member has its own lowest route, so the partner atoms can differ, as well as what the series changes. A route has a start and an end. Each is this route's own local minimum, with the reactants or the products side by side, and their lowest form can lie well under it. Against 10 measured activation energies of H₂'s reaction with dangling bonds and of the H's loss, with zero-point terms, HSE06 was 0.35 eV off on average (16% of their size). That missed our marks, but beat predicting no change between like cases. The others' mean misses were: HISS 0.36 eV (17%), r²SCAN 0.39 eV (18%). At the Si and Ge of a channel, its barriers counted from H₂ in the gas were on average 0.33 eV too low (21%), and its energies to free an H atom 0.48 eV too high (18%). Some of the measured barriers count from H₂ dissolved in the oxide, which could move that first error by 0.1 eV (6%) either way. Those are all in Si, SiGe, SiC or SiO₂, and no other material's, passivant's or step's energy was checked. "}, {"for": ["+1"], "about": "Plane-wave PAW DFT, with waves that fade out about a cutoff of 510 eV and end at 561, the one k-point (¼, ¼, ¼) and 0.01 eV of Gaussian smearing. A learned potential proposed each route, and r²SCAN and HSE06 each relaxed its ends and its elastic band, unless a member's note says otherwise. The other hybrids are single points on HSE06's path, and the other functionals on r²SCAN's. Each member has its own lowest route, so the partner atoms can differ, as well as what the series changes. A route has a start and an end. Each is this route's own local minimum, with the reactants or the products side by side, and their lowest form can lie well under it. Against 10 measured activation energies of H₂'s reaction with dangling bonds and of the H's loss, with zero-point terms, HSE06 was 0.35 eV off on average (16% of their size). That missed our marks, but beat predicting no change between like cases. The others' mean misses were: HISS 0.36 eV (17%), r²SCAN 0.39 eV (18%). At the Si and Ge of a channel, its barriers counted from H₂ in the gas were on average 0.33 eV too low (21%), and its energies to free an H atom 0.48 eV too high (18%). Some of the measured barriers count from H₂ dissolved in the oxide, which could move that first error by 0.1 eV (6%) either way. Those are all in Si, SiGe, SiC or SiO₂, and no other material's, passivant's or step's energy was checked. For Al₂O₃ on Ge(001), the HSE06 barrier for holes from Ge into amorphous Al₂O₃, as a mean over its interfaces, is 0.90 eV (28%) under one laboratory's measurement. "}], "members": [{"member": "no added charge", "note": "It breaks Ge1–Ge9 and Ge6–H243. It forms Ge1–H243 and Ge9–H243.", "HSE06": 0.74, "HISS": 0.85, "r²SCAN": 0.71, "RPBE": 0.58}, {"member": "+1", "note": "It breaks Ge1–Ge9 and Ge6–H243. It forms Ge1–H243 and Ge9–H243. The hybrids' values are single points on r²SCAN's path. In HSE06, HISS and r²SCAN throughout the step a carrier stays in the stack's own bands, or on atoms further from the site, so the reacting atoms have another charge than the cell's, and the energies have no correction.", "HSE06": 0.73, "HISS": 0.85, "r²SCAN": 0.7}], "agreement": {"margin": 0.05, "all methods": {"on_each_member's_sign": {"agree": 2, "disagree": 0}, "on_each_pair's_order": {"agree": 0, "disagree": 0, "too_close_to_tell": 1}}, "HISS against HSE06": {"on_each_member's_sign": {"agree": 2, "disagree": 0}, "on_each_pair's_order": {"agree": 0, "disagree": 0, "too_close_to_tell": 1}, "mean_difference": 0.115, "mean_absolute_difference_as_percent_of_the_mean_size": 15.6, "mean_absolute_difference_in_changes_between_members_as_percent_of_their_mean_size": null}, "r²SCAN against HSE06": {"on_each_member's_sign": {"agree": 2, "disagree": 0}, "on_each_pair's_order": {"agree": 0, "disagree": 0, "too_close_to_tell": 1}, "mean_difference": -0.03, "mean_absolute_difference_as_percent_of_the_mean_size": 4.1, "mean_absolute_difference_in_changes_between_members_as_percent_of_their_mean_size": null}}}, {"quantity": "the reaction energy, in eV", "methods_and_checks": [{"for": ["no added charge"], "about": "Plane-wave PAW DFT, with waves that fade out about a cutoff of 510 eV and end at 561, the one k-point (¼, ¼, ¼) and 0.01 eV of Gaussian smearing. A learned potential proposed each route, and r²SCAN and HSE06 each relaxed its ends and its elastic band, unless a member's note says otherwise. The other hybrids are single points on HSE06's path, and the other functionals on r²SCAN's. Each member has its own lowest route, so the partner atoms can differ, as well as what the series changes. A route has a start and an end. Each is this route's own local minimum, with the reactants or the products side by side, and their lowest form can lie well under it. Against 10 measured activation energies of H₂'s reaction with dangling bonds and of the H's loss, with zero-point terms, HSE06 was 0.35 eV off on average (16% of their size). That missed our marks, but beat predicting no change between like cases. The others' mean misses were: HISS 0.36 eV (17%), r²SCAN 0.39 eV (18%). At the Si and Ge of a channel, its barriers counted from H₂ in the gas were on average 0.33 eV too low (21%), and its energies to free an H atom 0.48 eV too high (18%). Some of the measured barriers count from H₂ dissolved in the oxide, which could move that first error by 0.1 eV (6%) either way. Those are all in Si, SiGe, SiC or SiO₂, and no other material's, passivant's or step's energy was checked. "}, {"for": ["+1"], "about": "Plane-wave PAW DFT, with waves that fade out about a cutoff of 510 eV and end at 561, the one k-point (¼, ¼, ¼) and 0.01 eV of Gaussian smearing. A learned potential proposed each route, and r²SCAN and HSE06 each relaxed its ends and its elastic band, unless a member's note says otherwise. The other hybrids are single points on HSE06's path, and the other functionals on r²SCAN's. Each member has its own lowest route, so the partner atoms can differ, as well as what the series changes. A route has a start and an end. Each is this route's own local minimum, with the reactants or the products side by side, and their lowest form can lie well under it. Against 10 measured activation energies of H₂'s reaction with dangling bonds and of the H's loss, with zero-point terms, HSE06 was 0.35 eV off on average (16% of their size). That missed our marks, but beat predicting no change between like cases. The others' mean misses were: HISS 0.36 eV (17%), r²SCAN 0.39 eV (18%). At the Si and Ge of a channel, its barriers counted from H₂ in the gas were on average 0.33 eV too low (21%), and its energies to free an H atom 0.48 eV too high (18%). Some of the measured barriers count from H₂ dissolved in the oxide, which could move that first error by 0.1 eV (6%) either way. Those are all in Si, SiGe, SiC or SiO₂, and no other material's, passivant's or step's energy was checked. For Al₂O₃ on Ge(001), the HSE06 barrier for holes from Ge into amorphous Al₂O₃, as a mean over its interfaces, is 0.90 eV (28%) under one laboratory's measurement. "}], "members": [{"member": "no added charge", "note": "It breaks Ge1–Ge9 and Ge6–H243. It forms Ge1–H243 and Ge9–H243.", "HSE06": 1.3, "HISS": 1.52, "r²SCAN": 1.23, "RPBE": 1.0}, {"member": "+1", "note": "It breaks Ge1–Ge9 and Ge6–H243. It forms Ge1–H243 and Ge9–H243. The hybrids' values are single points on r²SCAN's path. In HSE06, HISS and r²SCAN throughout the step a carrier stays in the stack's own bands, or on atoms further from the site, so the reacting atoms have another charge than the cell's, and the energies have no correction.", "HSE06": 1.3, "HISS": 1.52, "r²SCAN": 1.23}], "agreement": {"margin": 0.05, "all methods": {"on_each_member's_sign": {"agree": 2, "disagree": 0}, "on_each_pair's_order": {"agree": 0, "disagree": 0, "too_close_to_tell": 1}}, "HISS against HSE06": {"on_each_member's_sign": {"agree": 2, "disagree": 0}, "on_each_pair's_order": {"agree": 0, "disagree": 0, "too_close_to_tell": 1}, "mean_difference": 0.22, "mean_absolute_difference_as_percent_of_the_mean_size": 16.9, "mean_absolute_difference_in_changes_between_members_as_percent_of_their_mean_size": null}, "r²SCAN against HSE06": {"on_each_member's_sign": {"agree": 2, "disagree": 0}, "on_each_pair's_order": {"agree": 0, "disagree": 0, "too_close_to_tell": 1}, "mean_difference": -0.07, "mean_absolute_difference_as_percent_of_the_mean_size": 5.4, "mean_absolute_difference_in_changes_between_members_as_percent_of_their_mean_size": null}}}]}